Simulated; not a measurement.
{"series": "Responses to fields and strains: HfO2 with 1 Ba on cation sites and 1 anion vacancy, in a cell of 32 formula units, as a (111) film", "what_changes": "the strain", "about": "These values are gathered from the members' own records, and the series may have further members that aren't given here. A pair of members is compared in the methods that have both. The methods disagree on it if two put it in opposite orders, each by more than any stated margin, and it's otherwise too close to tell if one is within that margin. Signs are counted likewise. A percentage is null where the mean size is within the margin. Agreement between methods doesn't show that they're right.", "quantities": [{"quantity": "the polar phase's static permittivity normal to the film", "methods_and_checks": ["DFT, for one domain at 0 K, from structures that the learned potential PET-MAD proposed. Each functional has its own relaxations. Against measurements, the static permittivity of stress-free cells in r²SCAN+rVV10 had errors of −31 to +145% (8 values) in HfO2 and its alloys and −11 to +27% (6 values) in ZrO2 and its alloys."], "members": [{"member": "-3%", "r²SCAN+rVV10": 22.2, "r²SCAN": 23.1, "PBEsol": 23.7, "LDA": 22.2}, {"member": "-2%", "r²SCAN+rVV10": 21.8, "r²SCAN": 22.6, "PBEsol": 23.2, "LDA": 21.9}, {"member": "-1%", "r²SCAN+rVV10": 21.5, "r²SCAN": 22.3, "PBEsol": 22.9, "LDA": 21.6}, {"member": "0%", "r²SCAN+rVV10": 21.4, "r²SCAN": 22.2, "PBEsol": 22.8, "LDA": 21.5}, {"member": "1%", "r²SCAN+rVV10": 21.4, "r²SCAN": 22.2, "PBEsol": 22.8, "LDA": 21.5}, {"member": "2%", "r²SCAN+rVV10": 21.7, "r²SCAN": 22.7, "PBEsol": 23.1, "LDA": 21.8}, {"member": "3%", "r²SCAN+rVV10": 23.0, "r²SCAN": 25.8, "PBEsol": 24.8, "LDA": 22.8}], "agreement": {"margin": 0.2, "all methods": {"on_each_member's_sign": {"agree": 7, "disagree": 0}, "on_each_pair's_order": {"agree": 16, "disagree": 0, "too_close_to_tell": 5}}, "r²SCAN against r²SCAN+rVV10": {"on_each_member's_sign": {"agree": 7, "disagree": 0}, "on_each_pair's_order": {"agree": 16, "disagree": 0, "too_close_to_tell": 5}, "mean_difference": 1.13, "mean_absolute_difference_as_percent_of_the_mean_size": 5.2, "mean_absolute_difference_in_changes_between_members_as_percent_of_their_mean_size": 97.0}, "PBEsol against r²SCAN+rVV10": {"on_each_member's_sign": {"agree": 7, "disagree": 0}, "on_each_pair's_order": {"agree": 16, "disagree": 0, "too_close_to_tell": 5}, "mean_difference": 1.47, "mean_absolute_difference_as_percent_of_the_mean_size": 6.7, "mean_absolute_difference_in_changes_between_members_as_percent_of_their_mean_size": 20.9}, "LDA against r²SCAN+rVV10": {"on_each_member's_sign": {"agree": 7, "disagree": 0}, "on_each_pair's_order": {"agree": 16, "disagree": 0, "too_close_to_tell": 5}, "mean_difference": 0.0429, "mean_absolute_difference_as_percent_of_the_mean_size": 0.5, "mean_absolute_difference_in_changes_between_members_as_percent_of_their_mean_size": 16.4}}}, {"quantity": "the polar phase's e33, in C/m²", "methods_and_checks": ["DFT, for one domain at 0 K, from structures that the learned potential PET-MAD proposed. Each functional has its own relaxations. Signs are for an axis along the polarisation, as counted from the fluorite structure. This quantity wasn't checked against measurements in HfO2 or ZrO2."], "members": [{"member": "-3%", "r²SCAN+rVV10": -2.32, "r²SCAN": -2.03, "PBEsol": -2.26, "LDA": -2.58}, {"member": "-2%", "r²SCAN+rVV10": -1.92, "r²SCAN": -1.66, "PBEsol": -1.84, "LDA": -2.16}, {"member": "-1%", "r²SCAN+rVV10": -1.63, "r²SCAN": -1.43, "PBEsol": -1.56, "LDA": -1.8}, {"member": "0%", "r²SCAN+rVV10": -1.44, "r²SCAN": -1.31, "PBEsol": -1.37, "LDA": -1.55}, {"member": "1%", "r²SCAN+rVV10": -1.36, "r²SCAN": -1.32, "PBEsol": -1.3, "LDA": -1.39}, {"member": "2%", "r²SCAN+rVV10": -1.45, "r²SCAN": -1.67, "PBEsol": -1.4, "LDA": -1.35}, {"member": "3%", "r²SCAN+rVV10": -2.28, "r²SCAN": -3.15, "PBEsol": -2.3, "LDA": -1.54}], "agreement": {"margin": 0.015, "all methods": {"on_each_member's_sign": {"agree": 7, "disagree": 0}, "on_each_pair's_order": {"agree": 12, "disagree": 6, "too_close_to_tell": 3}}, "r²SCAN against r²SCAN+rVV10": {"on_each_member's_sign": {"agree": 7, "disagree": 0}, "on_each_pair's_order": {"agree": 16, "disagree": 2, "too_close_to_tell": 3}, "mean_difference": -0.0243, "mean_absolute_difference_as_percent_of_the_mean_size": 16.2, "mean_absolute_difference_in_changes_between_members_as_percent_of_their_mean_size": 91.5}, "PBEsol against r²SCAN+rVV10": {"on_each_member's_sign": {"agree": 7, "disagree": 0}, "on_each_pair's_order": {"agree": 19, "disagree": 1, "too_close_to_tell": 1}, "mean_difference": 0.0529, "mean_absolute_difference_as_percent_of_the_mean_size": 3.3, "mean_absolute_difference_in_changes_between_members_as_percent_of_their_mean_size": 7.0}, "LDA against r²SCAN+rVV10": {"on_each_member's_sign": {"agree": 7, "disagree": 0}, "on_each_pair's_order": {"agree": 16, "disagree": 3, "too_close_to_tell": 2}, "mean_difference": 0.00429, "mean_absolute_difference_as_percent_of_the_mean_size": 13.3, "mean_absolute_difference_in_changes_between_members_as_percent_of_their_mean_size": 75.9}}}, {"quantity": "the polar phase's d33 with its plane clamped, in pm/V", "methods_and_checks": ["DFT, for one domain at 0 K, from structures that the learned potential PET-MAD proposed. Each functional has its own relaxations. Signs are for an axis along the polarisation, as counted from the fluorite structure. This quantity wasn't checked against measurements in HfO2 or ZrO2."], "members": [{"member": "-3%", "r²SCAN+rVV10": -3.77, "r²SCAN": -4.39, "PBEsol": -4.12, "LDA": -3.51}, {"member": "-2%", "r²SCAN+rVV10": -3.17, "r²SCAN": -3.56, "PBEsol": -3.33, "LDA": -2.95}, {"member": "-1%", "r²SCAN+rVV10": -2.68, "r²SCAN": -3.01, "PBEsol": -2.75, "LDA": -2.4}, {"member": "0%", "r²SCAN+rVV10": -2.27, "r²SCAN": -2.63, "PBEsol": -2.29, "LDA": -1.92}, {"member": "1%", "r²SCAN+rVV10": -1.93, "r²SCAN": -2.37, "PBEsol": -1.89, "LDA": -1.46}, {"member": "2%", "r²SCAN+rVV10": -1.61, "r²SCAN": -2.4, "PBEsol": -1.5, "LDA": -0.92}, {"member": "3%", "r²SCAN+rVV10": -1.64, "r²SCAN": -4.1, "PBEsol": -1.47, "LDA": -0.01}], "agreement": {"margin": 0.05, "all methods": {"on_each_member's_sign": {"agree": 6, "disagree": 0, "too_close_to_tell": 1}, "on_each_pair's_order": {"agree": 15, "disagree": 5, "too_close_to_tell": 1}}, "r²SCAN against r²SCAN+rVV10": {"on_each_member's_sign": {"agree": 7, "disagree": 0}, "on_each_pair's_order": {"agree": 15, "disagree": 4, "too_close_to_tell": 2}, "mean_difference": -0.77, "mean_absolute_difference_as_percent_of_the_mean_size": 31.6, "mean_absolute_difference_in_changes_between_members_as_percent_of_their_mean_size": 72.7}, "PBEsol against r²SCAN+rVV10": {"on_each_member's_sign": {"agree": 7, "disagree": 0}, "on_each_pair's_order": {"agree": 20, "disagree": 0, "too_close_to_tell": 1}, "mean_difference": -0.04, "mean_absolute_difference_as_percent_of_the_mean_size": 5.4, "mean_absolute_difference_in_changes_between_members_as_percent_of_their_mean_size": 21.5}, "LDA against r²SCAN+rVV10": {"on_each_member's_sign": {"agree": 6, "disagree": 0, "too_close_to_tell": 1}, "on_each_pair's_order": {"agree": 20, "disagree": 0, "too_close_to_tell": 1}, "mean_difference": 0.557, "mean_absolute_difference_as_percent_of_the_mean_size": 22.8, "mean_absolute_difference_in_changes_between_members_as_percent_of_their_mean_size": 51.3}}}, {"quantity": "the tetragonal phase's static permittivity normal to the film, with its fourfold axis at about 55° to the film's normal", "methods_and_checks": ["DFT, for one domain at 0 K, from structures that the learned potential PET-MAD proposed. Each functional has its own relaxations. Against measurements, the static permittivity of stress-free cells in r²SCAN+rVV10 had errors of −31 to +145% (8 values) in HfO2 and its alloys and −11 to +27% (6 values) in ZrO2 and its alloys."], "members": [{"member": "-3%", "note": "In every method the tetragonal cell has distorted with the cell's own period, and only 26 to 29% of the Hf and Zr that could have eight bonds keep them. That can halve its permittivity.", "r²SCAN+rVV10": 29.1, "r²SCAN": 30.8, "PBEsol": 31.5, "LDA": 28.4}, {"member": "-2%", "note": "In every method the tetragonal cell has distorted with the cell's own period, and only 33 to 41% of the Hf and Zr that could have eight bonds keep them. That can halve its permittivity.", "r²SCAN+rVV10": 27.8, "r²SCAN": 28.8, "PBEsol": 29.4, "LDA": 27.9}, {"member": "-1%", "note": "In every method the tetragonal cell has distorted with the cell's own period, and only 55 to 59% of the Hf and Zr that could have eight bonds keep them. That can halve its permittivity.", "r²SCAN+rVV10": 32.8, "r²SCAN": 35.7, "PBEsol": 36.4, "LDA": 32.2}, {"member": "0%", "note": "In every method the tetragonal cell has distorted with the cell's own period, and only 48 to 52% of the Hf and Zr that could have eight bonds keep them. That can halve its permittivity.", "r²SCAN+rVV10": 28.4, "r²SCAN": 30.1, "PBEsol": 30.8, "LDA": 28.2}, {"member": "1%", "note": "In every method the tetragonal cell has distorted with the cell's own period, and only 33 to 52% of the Hf and Zr that could have eight bonds keep them. That can halve its permittivity.", "r²SCAN+rVV10": 26.3, "r²SCAN": 25.9, "PBEsol": 28.6, "LDA": 27.1}, {"member": "2%", "note": "In r²SCAN+rVV10 the tetragonal cell has distorted with the cell's own period, and only 44% of the Hf and Zr that could have eight bonds keep them. That can halve its permittivity. The tetragonal phase's ions don't respond linearly to fields of ±1 MV/cm in r²SCAN+rVV10, so its linear values may hold only for much smaller ones.", "r²SCAN+rVV10": 26.1}, {"member": "3%", "note": "In every method the tetragonal cell has distorted with the cell's own period, and only 11 to 22% of the Hf and Zr that could have eight bonds keep them. That can halve its permittivity.", "r²SCAN+rVV10": 23.0, "r²SCAN": 23.0, "PBEsol": 24.5, "LDA": 22.5}], "agreement": {"margin": 0.3, "all methods": {"on_each_member's_sign": {"agree": 6, "disagree": 0}, "on_each_pair's_order": {"agree": 13, "disagree": 0, "too_close_to_tell": 2}}, "r²SCAN against r²SCAN+rVV10": {"on_each_member's_sign": {"agree": 6, "disagree": 0}, "on_each_pair's_order": {"agree": 15, "disagree": 0}, "mean_difference": 1.15, "mean_absolute_difference_as_percent_of_the_mean_size": 4.6, "mean_absolute_difference_in_changes_between_members_as_percent_of_their_mean_size": 38.4}, "PBEsol against r²SCAN+rVV10": {"on_each_member's_sign": {"agree": 6, "disagree": 0}, "on_each_pair's_order": {"agree": 15, "disagree": 0}, "mean_difference": 2.3, "mean_absolute_difference_as_percent_of_the_mean_size": 8.2, "mean_absolute_difference_in_changes_between_members_as_percent_of_their_mean_size": 22.4}, "LDA against r²SCAN+rVV10": {"on_each_member's_sign": {"agree": 6, "disagree": 0}, "on_each_pair's_order": {"agree": 13, "disagree": 0, "too_close_to_tell": 2}, "mean_difference": -0.183, "mean_absolute_difference_as_percent_of_the_mean_size": 1.7, "mean_absolute_difference_in_changes_between_members_as_percent_of_their_mean_size": 17.1}}}, {"quantity": "the monoclinic phase's static permittivity normal to the film, with its long axis (when stress-free) at about 55° to the film's normal, its twofold axis at about 55° to the film's normal and the normal within its acute angle", "methods_and_checks": ["DFT, for one domain at 0 K, from structures that the learned potential PET-MAD proposed. Each functional has its own relaxations. Against measurements, the static permittivity of stress-free cells in r²SCAN+rVV10 had errors of −31 to +145% (8 values) in HfO2 and its alloys and −11 to +27% (6 values) in ZrO2 and its alloys."], "members": [{"member": "-2%", "note": "In every method the monoclinic cell lies 35 to 44% of the way from the pure phase to the tetragonal phase, so its permittivity can be far from an undistorted one's.", "r²SCAN+rVV10": 26.7, "r²SCAN": 27.6, "PBEsol": 30.9, "LDA": 28.9}, {"member": "-1%", "r²SCAN+rVV10": 19.5, "r²SCAN": 20.0, "PBEsol": 20.4, "LDA": 19.5}, {"member": "0%", "note": "In r²SCAN+rVV10 and r²SCAN the monoclinic cell lies 26 to 27% of the way from the pure phase to the polar phase, so its permittivity can be far from an undistorted one's.", "r²SCAN+rVV10": 19.9, "r²SCAN": 20.3, "PBEsol": 20.7, "LDA": 19.7}], "agreement": {"margin": 0.3, "all methods": {"on_each_member's_sign": {"agree": 3, "disagree": 0}, "on_each_pair's_order": {"agree": 2, "disagree": 0, "too_close_to_tell": 1}}, "r²SCAN against r²SCAN+rVV10": {"on_each_member's_sign": {"agree": 3, "disagree": 0}, "on_each_pair's_order": {"agree": 2, "disagree": 0, "too_close_to_tell": 1}, "mean_difference": 0.6, "mean_absolute_difference_as_percent_of_the_mean_size": 2.7, "mean_absolute_difference_in_changes_between_members_as_percent_of_their_mean_size": 6.9}, "PBEsol against r²SCAN+rVV10": {"on_each_member's_sign": {"agree": 3, "disagree": 0}, "on_each_pair's_order": {"agree": 2, "disagree": 0, "too_close_to_tell": 1}, "mean_difference": 1.97, "mean_absolute_difference_as_percent_of_the_mean_size": 8.9, "mean_absolute_difference_in_changes_between_members_as_percent_of_their_mean_size": 47.2}, "LDA against r²SCAN+rVV10": {"on_each_member's_sign": {"agree": 3, "disagree": 0}, "on_each_pair's_order": {"agree": 2, "disagree": 0, "too_close_to_tell": 1}, "mean_difference": 0.667, "mean_absolute_difference_as_percent_of_the_mean_size": 3.6, "mean_absolute_difference_in_changes_between_members_as_percent_of_their_mean_size": 33.3}}}, {"quantity": "the monoclinic phase's static permittivity normal to the film, with its long axis (when stress-free) at about 55° to the film's normal, its twofold axis at about 55° to the film's normal and the normal within its obtuse angle", "methods_and_checks": ["DFT, for one domain at 0 K, from structures that the learned potential PET-MAD proposed. Each functional has its own relaxations. Against measurements, the static permittivity of stress-free cells in r²SCAN+rVV10 had errors of −31 to +145% (8 values) in HfO2 and its alloys and −11 to +27% (6 values) in ZrO2 and its alloys."], "members": [{"member": "1%", "r²SCAN+rVV10": 20.4, "r²SCAN": 20.8, "PBEsol": 21.2, "LDA": 20.1}, {"member": "2%", "r²SCAN+rVV10": 19.7, "r²SCAN": 20.1, "PBEsol": 20.6, "LDA": 19.6}, {"member": "3%", "r²SCAN+rVV10": 19.3, "r²SCAN": 19.7, "PBEsol": 20.3, "LDA": 19.3}], "agreement": {"margin": 0.2, "all methods": {"on_each_member's_sign": {"agree": 3, "disagree": 0}, "on_each_pair's_order": {"agree": 3, "disagree": 0}}, "r²SCAN against r²SCAN+rVV10": {"on_each_member's_sign": {"agree": 3, "disagree": 0}, "on_each_pair's_order": {"agree": 3, "disagree": 0}, "mean_difference": 0.4, "mean_absolute_difference_as_percent_of_the_mean_size": 2.0, "mean_absolute_difference_in_changes_between_members_as_percent_of_their_mean_size": 0.0}, "PBEsol against r²SCAN+rVV10": {"on_each_member's_sign": {"agree": 3, "disagree": 0}, "on_each_pair's_order": {"agree": 3, "disagree": 0}, "mean_difference": 0.9, "mean_absolute_difference_as_percent_of_the_mean_size": 4.5, "mean_absolute_difference_in_changes_between_members_as_percent_of_their_mean_size": 18.2}, "LDA against r²SCAN+rVV10": {"on_each_member's_sign": {"agree": 3, "disagree": 0}, "on_each_pair's_order": {"agree": 3, "disagree": 0}, "mean_difference": -0.133, "mean_absolute_difference_as_percent_of_the_mean_size": 0.7, "mean_absolute_difference_in_changes_between_members_as_percent_of_their_mean_size": 27.3}}}]}